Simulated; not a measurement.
{"material": "amorphous SiO₂/largely crystalline HfO₂ with an oxide layer of 50% Li and 50% P", "family": "dipole layers between amorphous silica and largely crystalline hafnia", "design": {"dopant": "Li", "codopant": "P", "share": 50}, "added_cations_1e14_per_cm2": {"Li": 3.63, "P": 3.63}, "method": "Learned potentials made this structure. NEP89 quenched the two films, and PET-MAD relaxed them, and then, with every mass set to 25 u, melted the middle of the stack at 5000 K, held it at 3200 K for 4.5 ps, cooled it to 1400 K in 9 ps and then to 100 K, and relaxed it. r²SCAN at 500 eV (PAW, Γ point, dipole correction) then relaxed it for up to 12 steps, towards 0.12 eV/Å. Atoms tagged 0 stayed where the potentials put them, and those tagged 2 moved as one body. The undoped stacks' and crystalline oxides' values were calculated beforehand in the DFT code, with the same PAW files. A threshold shift is the vacuum step of a blank, which is the same stack with a layer of HfO₂, less this stack's. In trials with P alone, no chain of bonds joined the silica to the hafnia in 3 of 16 cells. The shift of such a cell is that of two separate faces with the oxide between them, and not of a bonded gate stack.", "check_against_measurements": "This method missed its check: for six elements, differences between mean shifts were 0.32 V off, where 0.25 was allowed and predicting no change gives 0.44. That supports a large change's direction, and not its size. The other quantities are unchecked. No measured shift was compared for Li. No measured shift was compared for P.", "limits": "There is no silicon channel, gate metal or fixed charge, and the layer was put at the interface by hand. The potentials have no explicit long-range electrostatics. PET-MAD's energies favour large dipoles more than r²SCAN's do, so it probably exaggerates differences between layers. The slab's free faces can set its gap. The melt's height is fixed by an assumed volume for each oxide, which the added thickness mostly repeats.", "note": "This is one small glass. Its step scatters from glass to glass by 0.6 to 1.2 V, depending on the layer, so only the mean of many is a prediction. A state's shares are as the DFT code divides it among the atoms, and another division would give other shares.", "zero_of_the_shifts": "The blank only adds HfO₂ to HfO₂, which should shift nothing, yet its vacuum step lies 0.26 ± 0.05 V from that of the stack with no layer, for an unknown cause. So the zero of these shifts is unsure by about that much, and those from the blank were mostly more negative than the measured ones.", "threshold_shift_of_all_cells_V": {"mean": -0.717, "standard_error": 0.1, "cells": 127, "mean_from_the_stack_with_no_layer": -0.445}, "r2SCAN": {"vacuum_step_hafnia_less_silica_eV": 0.063, "slab_gap_eV": 3.687, "highest_filled_state_shares": {"O": 0.94, "Si": 0.0, "Hf": 0.01, "Li": 0.02, "P": 0.02}, "lowest_empty_state_shares": {"O": 0.66, "Si": 0.22, "Hf": 0.09, "Li": 0.03, "P": 0.0}, "threshold_shift_V": -1.651, "largest_force_left_eV_per_angstrom": 0.083, "dopants": {"Li": {"effective_coordination_number": 2.89, "oxygen_bond_angstrom": 1.925, "share_of_its_oxygens_on_Si": 0.1, "share_of_its_oxygens_on_Hf": 0.5}, "P": {"effective_coordination_number": 3.94, "oxygen_bond_angstrom": 1.539, "share_of_its_oxygens_on_Si": 0.0, "share_of_its_oxygens_on_Hf": 0.75}}, "Si_O_Si_bridges": 48, "oxygens_on_one_Si": 0, "O_O_bonds": 0}, "structure_from_the_learned_potentials": {"cell_angstrom": [10.5, 10.5, 29.0], "elements": "O Si O O Si O O O O O O O Si Si O O Si Si O O Si O O O O O O Si Si O Si Si O Si Si Si O Si O O O Si Si O O O O O Si Si O O Si Si O O O O O O Si O O O O Si O O O O Si O O O O Hf O O Hf O O O O O O O Hf O O O O O O Hf O O O O Hf O O O Hf Hf O O Hf Hf O O O O O O O O Hf O Hf O Hf Hf O Hf O Hf O Hf O Hf Hf O Hf O O Hf O Hf Hf O O Hf O Hf Li P O Li O O P O O O P O Li P O O O O Li O", "tags": "11101010001001110000010010011111101100010101111100010010000101001011001012222211221111222121212211221211112221111112122212222121211121212221121111111111111111111111", "positions_angstrom": [[2.508, 5.412, 10.274], [1.93, 8.133, 11.973], [10.244, 1.91, 11.053], [10.174, 3.996, 5.252], [6.018, 1.59, 11.807], [6.128, 1.006, 5.73], [5.664, 1.5, 10.227], [4.032, 7.667, 8.353], [0.287, 7.834, 7.568], [8.171, 8.088, 7.917], [5.309, 0.238, 12.471], [9.475, 1.37, 5.643], [5.433, 10.312, 6.624], [3.208, 4.13, 9.536], [9.824, 8.415, 9.891], [8.91, 10.146, 11.566], [9.619, 8.668, 8.317], [2.504, 10.096, 6.885], [2.319, 4.42, 5.63], [2.261, 8.677, 6.083], [0.765, 8.012, 6.023], [6.845, 7.034, 9.95], [1.303, 0.606, 6.513], [10.314, 9.224, 5.412], [8.37, 7.553, 11.977], [5.412, 8.695, 6.306], [7.575, 3.194, 5.554], [2.288, 5.237, 11.887], [4.729, 9.322, 11.874], [4.677, 4.092, 10.272], [6.847, 7.031, 11.557], [8.787, 1.16, 11.012], [10.234, 4.169, 9.839], [4.936, 7.294, 7.049], [5.088, 4.405, 11.832], [0.691, 3.203, 10.715], [6.409, 2.52, 7.856], [6.594, 1.3, 8.917], [6.242, 6.45, 7.496], [2.114, 2.919, 9.895], [8.523, 5.543, 8.476], [9.493, 8.657, 11.453], [10.264, 0.127, 6.297], [8.115, 1.184, 9.516], [1.174, 4.048, 12.046], [3.252, 8.978, 12.613], [6.286, 5.532, 11.984], [5.78, 8.12, 12.156], [9.132, 2.937, 5.96], [0.816, 5.0, 5.884], [6.099, 10.469, 8.107], [2.24, 8.104, 10.386], [6.217, 2.586, 6.231], [9.75, 4.507, 8.349], [1.858, 6.63, 12.556], [9.269, 3.171, 7.564], [0.504, 5.069, 7.482], [4.152, 6.164, 6.172], [0.719, 6.55, 5.32], [4.444, 9.417, 10.296], [3.755, 4.588, 6.403], [3.72, 4.881, 12.568], [2.544, 9.824, 8.478], [3.454, 4.271, 7.967], [0.427, 8.684, 12.246], [7.463, 6.754, 8.489], [5.418, 2.937, 12.468], [7.623, 1.742, 11.995], [3.888, 0.28, 6.483], [4.923, 3.544, 5.904], [3.318, 8.719, 9.351], [9.679, 10.195, 7.759], [5.171, 10.029, 18.032], [2.757, 2.459, 21.728], [0.031, 2.45, 21.923], [4.161, 7.7, 22.218], [2.789, 0.702, 23.679], [8.041, 0.702, 23.68], [5.882, 9.013, 19.758], [3.211, 5.547, 15.795], [0.025, 5.947, 21.927], [8.035, 4.201, 23.694], [1.58, 3.771, 19.498], [7.112, 0.191, 19.616], [9.362, 4.165, 20.104], [2.057, 2.645, 15.13], [9.408, 4.197, 22.219], [2.785, 4.199, 23.689], [0.35, 0.696, 23.738], [4.126, 3.948, 17.58], [2.748, 5.945, 21.731], [5.378, 5.86, 16.839], [7.998, 5.945, 21.733], [1.896, 5.91, 19.679], [8.008, 2.461, 21.733], [0.032, 9.445, 21.919], [9.031, 7.754, 19.994], [4.098, 8.263, 20.078], [1.499, 2.45, 23.311], [8.038, 7.698, 23.684], [1.445, 7.74, 20.159], [5.596, 7.705, 23.748], [8.2, 5.891, 19.597], [2.243, 9.492, 19.669], [3.978, 0.575, 20.166], [8.708, 2.506, 18.111], [4.161, 4.201, 22.218], [6.75, 2.453, 23.315], [5.277, 9.45, 21.927], [10.184, 7.505, 16.395], [9.402, 0.931, 20.046], [7.121, 8.533, 18.198], [0.369, 9.552, 18.502], [6.814, 4.265, 19.407], [0.518, 6.009, 18.208], [0.346, 7.698, 23.743], [6.689, 9.55, 16.594], [5.601, 0.701, 23.741], [9.413, 7.696, 22.215], [5.594, 4.201, 23.747], [8.891, 9.606, 18.94], [4.167, 0.703, 22.215], [2.786, 7.698, 23.686], [6.745, 5.95, 23.318], [5.282, 2.454, 21.926], [0.054, 2.463, 19.117], [5.274, 5.953, 21.932], [3.689, 7.448, 16.646], [2.755, 9.449, 21.73], [5.163, 5.311, 18.932], [0.942, 9.109, 16.61], [8.638, 9.975, 16.921], [1.498, 9.446, 23.311], [5.162, 8.503, 15.723], [8.007, 9.448, 21.731], [3.159, 2.352, 19.456], [0.344, 4.197, 23.745], [9.418, 0.698, 22.213], [6.748, 9.45, 23.313], [4.046, 4.186, 20.152], [2.675, 8.898, 17.741], [1.494, 5.945, 23.315], [6.314, 6.83, 19.664], [7.51, 2.248, 19.588], [1.546, 4.527, 15.355], [4.444, 4.697, 16.264], [3.38, 6.367, 18.475], [9.226, 3.28, 16.324], [10.313, 4.985, 16.014], [5.804, 0.956, 16.284], [0.858, 1.88, 15.706], [2.307, 8.14, 15.416], [5.018, 3.846, 15.193], [10.051, 2.179, 15.048], [10.048, 6.089, 17.004], [5.631, 2.031, 18.603], [3.535, 9.214, 14.548], [5.006, 1.049, 17.607], [8.629, 5.934, 17.609], [1.564, 1.106, 19.594], [0.745, 2.262, 17.233], [1.191, 0.333, 15.652], [3.868, 2.468, 14.827], [3.534, 1.38, 17.534]]}, "structure_after_r2SCAN": {"cell_angstrom": [10.5, 10.5, 29.0], "elements": "O Si O O Si O O O O O O O Si Si O O Si Si O O Si O O O O O O Si Si O Si Si O Si Si Si O Si O O O Si Si O O O O O Si Si O O Si Si O O O O O O Si O O O O Si O O O O Si O O O O Hf O O Hf O O O O O O O Hf O O O O O O Hf O O O O Hf O O O Hf Hf O O Hf Hf O O O O O O O O Hf O Hf O Hf Hf O Hf O Hf O Hf O Hf Hf O Hf O O Hf O Hf Hf O O Hf O Hf Li P O Li O O P O O O P O Li P O O O O Li O", "tags": "11101010001001110000010010011111101100010101111100010010000101001011001012222211221111222121212211221211112221111112122212222121211121212221121111111111111111111111", "positions_angstrom": [[2.49, 5.416, 10.263], [1.91, 8.138, 11.964], [10.242, 1.909, 11.046], [10.174, 3.996, 5.252], [6.008, 1.614, 11.81], [6.128, 1.006, 5.73], [5.666, 1.517, 10.22], [4.032, 7.667, 8.353], [0.287, 7.834, 7.568], [8.171, 8.088, 7.917], [5.302, 0.251, 12.444], [9.475, 1.37, 5.643], [5.433, 10.312, 6.624], [3.203, 4.136, 9.54], [9.818, 8.415, 9.886], [8.892, 10.15, 11.542], [9.619, 8.668, 8.317], [2.504, 10.096, 6.885], [2.319, 4.42, 5.63], [2.261, 8.677, 6.083], [0.765, 8.012, 6.023], [6.844, 7.052, 9.943], [1.303, 0.606, 6.513], [10.314, 9.224, 5.412], [8.365, 7.563, 11.972], [5.412, 8.695, 6.306], [7.575, 3.194, 5.554], [2.282, 5.245, 11.884], [4.716, 9.33, 11.881], [4.676, 4.114, 10.257], [6.845, 7.045, 11.555], [8.778, 1.168, 11.008], [10.232, 4.165, 9.833], [4.936, 7.294, 7.049], [5.09, 4.431, 11.82], [0.693, 3.203, 10.713], [6.409, 2.52, 7.856], [6.594, 1.3, 8.917], [6.242, 6.45, 7.496], [2.112, 2.92, 9.886], [8.523, 5.543, 8.476], [9.481, 8.665, 11.448], [10.264, 0.127, 6.297], [8.116, 1.189, 9.504], [1.174, 4.05, 12.033], [3.227, 8.99, 12.598], [6.297, 5.548, 11.968], [5.775, 8.134, 12.148], [9.132, 2.937, 5.96], [0.816, 5.0, 5.884], [6.099, 10.469, 8.107], [2.234, 8.097, 10.378], [6.217, 2.586, 6.231], [9.75, 4.507, 8.349], [1.815, 6.636, 12.534], [9.269, 3.171, 7.564], [0.504, 5.069, 7.482], [4.152, 6.164, 6.172], [0.719, 6.55, 5.32], [4.441, 9.413, 10.297], [3.755, 4.588, 6.403], [3.731, 4.941, 12.532], [2.544, 9.824, 8.478], [3.454, 4.271, 7.967], [0.419, 8.718, 12.222], [7.463, 6.754, 8.489], [5.44, 2.978, 12.449], [7.616, 1.751, 11.981], [3.888, 0.28, 6.483], [4.923, 3.544, 5.904], [3.317, 8.718, 9.357], [9.679, 10.195, 7.759], [4.556, 10.451, 17.997], [2.09, 2.928, 21.699], [-0.636, 2.919, 21.894], [3.494, 8.169, 22.189], [2.122, 1.171, 23.65], [7.373, 1.171, 23.65], [5.222, 9.496, 19.759], [2.424, 5.908, 15.814], [-0.642, 6.416, 21.898], [7.368, 4.67, 23.665], [0.905, 4.238, 19.493], [6.45, 0.655, 19.589], [8.714, 4.675, 20.076], [1.11, 3.069, 15.042], [8.74, 4.666, 22.189], [2.118, 4.668, 23.66], [-0.317, 1.164, 23.709], [3.18, 4.328, 17.677], [2.081, 6.414, 21.702], [4.632, 6.045, 16.801], [7.331, 6.414, 21.704], [1.218, 6.368, 19.644], [7.34, 2.93, 21.704], [-0.636, 9.914, 21.89], [8.378, 8.202, 19.986], [3.434, 8.756, 20.036], [0.831, 2.919, 23.281], [7.37, 8.167, 23.654], [0.775, 8.192, 20.126], [4.929, 8.174, 23.719], [7.506, 6.362, 19.588], [1.59, 9.928, 19.63], [3.353, 1.08, 20.105], [8.029, 2.988, 18.12], [3.494, 4.67, 22.189], [6.082, 2.922, 23.286], [4.61, 9.918, 21.897], [9.521, 7.959, 16.267], [8.746, 1.385, 20.022], [6.51, 8.964, 18.237], [-0.275, 9.973, 18.449], [6.156, 4.707, 19.37], [-0.013, 6.505, 18.028], [-0.321, 8.167, 23.714], [6.103, 9.904, 16.587], [4.934, 1.17, 23.712], [8.746, 8.165, 22.186], [4.926, 4.67, 23.718], [8.259, 10.057, 18.933], [3.499, 1.172, 22.185], [2.118, 8.167, 23.656], [6.078, 6.419, 23.289], [4.615, 2.923, 21.896], [-0.621, 2.932, 19.12], [4.607, 6.422, 21.903], [3.02, 7.812, 16.632], [2.088, 9.917, 21.701], [4.496, 5.721, 18.91], [0.318, 9.521, 16.565], [7.999, 10.411, 16.926], [0.83, 9.914, 23.281], [4.577, 8.782, 15.755], [7.34, 9.917, 21.702], [2.505, 2.829, 19.364], [-0.324, 4.666, 23.715], [8.75, 1.166, 22.184], [6.08, 9.919, 23.283], [3.408, 4.609, 20.14], [2.034, 9.3, 17.7], [0.826, 6.414, 23.285], [5.599, 7.259, 19.618], [6.818, 2.702, 19.565], [0.759, 4.94, 15.278], [3.565, 4.962, 16.314], [2.749, 6.826, 18.497], [8.366, 3.767, 16.332], [9.561, 5.434, 15.935], [5.218, 1.277, 16.188], [-0.029, 2.298, 15.712], [1.74, 8.592, 15.339], [4.024, 3.97, 15.317], [9.115, 2.542, 15.141], [9.406, 6.558, 16.926], [5.004, 2.484, 18.443], [3.185, 9.449, 14.502], [4.411, 1.441, 17.495], [8.03, 6.439, 17.622], [0.928, 1.569, 19.502], [0.022, 2.712, 17.226], [0.359, 0.763, 15.65], [2.805, 2.562, 15.492], [2.939, 1.761, 17.336]]}, "run_times": ["melt and quench of 2 cells with the learned potential PET-MAD, 64 runs (164 atoms): 2,331 to 5,961 s each on 4 vCPUs (AMD EPYC, Intel Xeon).", "r²SCAN relaxation, 128 runs (164 atoms): 110 to 1,378 s each on 16 vCPUs (AMD EPYC, Intel Xeon).", "HSE06 single point, 4 runs (164 atoms): 411 to 694 s each on 16 vCPUs (AMD EPYC, Intel Xeon)."]}